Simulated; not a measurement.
{"formula": "Ag2ZnSnTe4", "space_group": "I-4", "property": "point defect", "of": {"defect": "Ag on Zn's site"}, "method": {"name": "HSE06 supercell at one k-point, with the atoms held where r²SCAN+rVV10 left them after a search in PBEsol, and corrected for its size", "program": "VASP 6.6.1, with our DFT code for the band gap and the permittivities, and pydefect 0.10.1 for the correction"}, "notes": ["Where Ag has a partly filled d or f shell, its levels are less sure, since its structures and spins come from semilocal functionals, and a hybrid too can misplace such a shell.", "Only the nearest neighbours are listed, so longer bonds may be left out.", "The remaining notes are on the crystal's structure and ground state.", "The ground state's two gaps alone don't show whether spin–orbit coupling has inverted the bands.", "r²SCAN+rVV10 puts Cu's and Ag's filled d levels too high, so such a compound's gap is typically 0.6 to 1.1 eV too narrow, and can close.", "With spin–orbit coupling a gap in r²SCAN+rVV10 is usually too narrow, unless the bands are inverted, so it needn't be nearer the real one than the gap without."], "caution": "Some of these results are doubtful; see the notes after them.", "values": {"host_band_gap_eV": 0.88, "stable_charges": [0, -1], "transition_levels": [{"charges": "0/-1", "above_valence_band_eV": null, "below_conduction_band_eV": null}]}, "structure": {"cell": {"a": 6.388, "c": 12.38}, "sites": [["Ag", "2a", 0, 0, 0], ["Ag", "2c", 0, 0.5, 0.25], ["Zn", "2b", 0, 0, 0.5], ["Sn", "2d", 0, 0.5, 0.75], ["Te", "8g", 0.241, 0.2419, 0.3806]], "relaxed_in": "r²SCAN+rVV10", "starting_structure": "a calculated one, made by putting other elements into a structure from the Materials Project or the Crystallography Open Database and relaxing it with the learned potential PET-OMat"}, "ground_state": {"method": "r²SCAN+rVV10", "program": "our DFT code", "energy_above_hull_meV_per_atom": 18, "magnetic_order": "none"}, "notes_on_the_results": {"notes": ["Charges from +3 to −3 were calculated, in a supercell of 48 atoms whose images lie 11.8 Å apart. There, at one mean-value k-point, away from Γ, VASP relaxed 21 defect structures with PBEsol, and then, with r²SCAN+rVV10, the best at each charge that the defect held. A relaxation stops, often at its first step in the second functional, once it is predicted to gain under 4 meV more in the first or 8 meV in the second, and that gain is counted. One that runs out of steps may have up to 50 meV left. The size correction (after Kumagai and Oba) uses a static permittivity of 11.2 to 11.9 by axis, from our DFT code's perturbation theory with r²SCAN. That functional gives this crystal a direct gap of only 0.45 eV, so the permittivity is a rough one, from a coarse k-mesh that avoids the points of high symmetry.", "VASP then ran HSE06 on three of the defect's structures and on the perfect cell, with the atoms held. Those are the states that were stable in r²SCAN or might become so, with any other spin that lay lowest in PBEsol but that neither of the two could hold, and the hybrid hasn't tested any other charge. The valence-band top is the perfect cell's highest level, moved by r²SCAN's step from its k-point to the true top, and the gap of 0.9 eV is HSE06's by our DFT code. These values leave out spin–orbit coupling, which narrows the ground state's gap by 0.18 eV.", "A carrier is widely spread in the hybrid. In so small a cell its exchange with itself and the size correction then make its level too deep, so that isn't settled. In our tests such acceptors came out 0.15 to 0.35 eV deeper than measured.", "As the Fermi level rises through the gap, the defect's charge goes from 0 to −1. (0/−1) isn't settled, and came out 0.17 eV above the valence-band top and 0.71 eV below the conduction-band bottom. No positive state was found to be stable in the gap (though the crossing (+1/0) lies only 0.12 eV inside the valence band).", "Counting from the valence-band top, the study from r²SCAN+rVV10's energies, in the same gap, has (0/−1) at 0.09 eV.", "At a charge of −1, it has 4 Te at 2.74 Å, where Zn had 4 Te at 2.63 Å. At a charge of 0, with one unpaired electron and 34% of the atoms' spin on three Te and one Ag, it has 4 Te at 2.73 Å, where Zn had 4 Te at 2.63 Å.", "At a charge of 0 a carrier has a wide orbital, which in so small a cell gains up to 0.09 eV too much by exchange with itself, so it may be bound that much less."], "on_the_method": {"known_error": "This sort of defect wasn't checked systematically, but donors' levels deeper than 0.1 eV were 0.3 eV from measured ones on average, and anion vacancies' 0.5 eV."}}, "run_times": {"this_property": ["Our DFT code, r²SCAN single point, 2 runs (8 atoms): 10 s (36 k-points) and 22 s (144 k-points) on 4 vCPUs.", "Our DFT code, r²SCAN single point with band energies, 2 runs (8 atoms, 5×5×5 k-mesh): 15 s (bands at 3 k-points) and 41 s (bands at 80 k-points) on 4 vCPUs.", "Our DFT code, HSE06 single point with band energies (8 atoms, 75 k-points, bands at 1 k-point): 80 s on 16 vCPUs (AMD EPYC).", "Our DFT code, HSE06 single point (8 atoms, 75 k-points): 65 s on 16 vCPUs (AMD EPYC).", "Our DFT code, r²SCAN single point with band energies (8 atoms, 75 k-points, bands at 4 k-points): 7 s on 4 vCPUs (Intel Xeon 6975P-C).", "Our DFT code, r²SCAN DFPT permittivity and Born charges with their ground state (8 atoms, 32 k-points): 1.8 min on 16 vCPUs (AMD EPYC).", "Our DFT code, r²SCAN DFPT Γ-point phonons with their ground state (8 atoms, 32 k-points): 62 min on 4 vCPUs (Intel Xeon Platinum 8488C).", "pydefect, finite-size charge corrections, 25 runs: 2 to 3 s each on 4 vCPUs (AMD EPYC), summing to 65 s.", "Its runs, timed or not, include those on the perfect crystal, and the semilocal search for the defect's structures."]}}